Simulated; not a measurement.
{"formula": "CoHf6N4", "space_group": "Cmcm", "property": "altermagnetism and spin splitting", "method": {"name": "r²SCAN", "program": "dft", "known_error": "Its classing of a given order agreed with a second analysis for all 137 antiferromagnets in our tests, so it is as sure as the calculated order and structure."}, "notes": ["The values leave out spin–orbit coupling.", "The remaining notes are on the crystal's structure and ground state.", "r²SCAN can give a metal moments that are too large, or that the real one lacks, and can choose the wrong order."], "values": {"is_altermagnet": false, "largest_spin_moment_within_a_sphere_μB": 0.81}, "structure": {"cell": {"a": 3.22, "b": 10.815, "c": 16.854}, "sites": [["Co", "4c", 0, 0.16, 0.25], ["Hf", "4a", 0, 0, 0], ["Hf", "4c", 0, 0.8414, 0.25], ["Hf", "8f", 0, 0.2738, 0.0824], ["Hf", "8f", 0, 0.4571, 0.6562], ["N", "8f", 0, 0.0934, 0.6194], ["N", "8f", 0, 0.3624, 0.5383]], "relaxed_in": "r²SCAN", "starting_structure": "a calculated one from the Alexandria database"}, "ground_state": {"method": "r²SCAN", "program": "dft", "energy_above_hull_meV_per_atom": 1, "magnetic_order": "antiferromagnetic"}, "notes_on_the_results": {"notes": ["In the calculated order, spins are parallel out to 7.25 Å, and opposed in all of the Co–Co pairs at 8.80 Å and in all at 9.11 Å. The real crystal's pattern can be another.", "It isn't an altermagnet, since an inversion takes one spin's atoms to the other's, which makes the two spins' bands the same at every k-point. None of the orders that were searched is one."]}}